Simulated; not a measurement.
{"formula": "Sr3In2Cl8", "space_group": "C2/m", "property": "effective masses", "method": {"name": "r²SCAN+rVV10 without spin–orbit coupling or phonons, as the bare bands' conductivity masses, averaged over each edge's carriers at 300 K", "program": "The DFT code and BoltzTraP2 26.3.1", "known_error": "We have no test on bands as narrow as its holes', whose masses depend strongly on the functional, and whose real carriers often hop as small polarons, while in our tests the electrons' masses of 12 semiconductors were 8% off HSE06's."}, "notes": ["A carrier's mass is the harmonic mean over directions.", "The distance to the next band is the least at one k-point, among the states within 0.1 eV of the edge.", "Spin–orbit coupling on its heavy atoms can change the masses markedly.", "Coordinates of k are in the reciprocal axes of the conventional cell.", "The remaining notes are on the crystal's structure and ground state.", "The gap of a halide in r²SCAN+rVV10 is typically 25 to 35% too narrow, by our tests."], "structure": {"cell": {"a": 15.115, "b": 8.647, "c": 7.4, "beta": 110.14}, "sites": [["Sr", "2a", 0, 0, 0], ["Sr", "4h", 0, 0.2586, 0.5], ["In", "4i", 0.2791, 0, 0.847], ["Cl", "4i", 0.1042, 0, 0.4109], ["Cl", "4i", 0.3851, 0, 0.5607], ["Cl", "8j", 0.1122, 0.23, 0.901]], "relaxed_in": "r²SCAN+rVV10", "starting_structure": "a calculated one from the Alexandria database"}, "values": {"electron_mass_mₑ": 0.64, "electron_masses_by_direction_mₑ": {"along b": 0.54, "at 23° from [101]": 0.62, "at 17° from [10−1]": 0.82}, "electron_density_of_states_mass_mₑ": 0.63, "effective_density_of_conduction_states_at_300_K_per_cm3": 1.2e+19, "conduction_bottom_at": "zone-boundary point k = (1, 0, 0)", "distance_to_the_next_conduction_band_eV": 0.51, "hole_mass_mₑ": 3.0, "hole_masses_by_direction_mₑ": {"at 4° from the normal to the bc plane": 2.0, "along b": 4.0, "at 4° from c": 4.0}, "hole_density_of_states_mass_mₑ": 4.1, "effective_density_of_valence_states_at_300_K_per_cm3": 2.1e+20, "valence_top_at": "near k = (0.3, 0, 0.28)", "distance_to_the_next_valence_band_eV": 0.16}, "ground_state": {"method": "r²SCAN+rVV10", "program": "dft", "energy_above_hull_meV_per_atom": 112, "magnetic_order": "none"}, "run_times": {"this_property": ["r²SCAN+rVV10 single point with band energies, 5 runs (13 atoms, 24 k-points): from 8 s (bands at 40 k-points) to 28 s (bands at 320 k-points) on 16 vCPUs (Intel Xeon), summing to 95 s.", "r²SCAN+rVV10 single point with band energies (13 atoms, 24 k-points, bands at 1 k-point): 6 s on 4 vCPUs (Intel Xeon).", "BoltzTraP2, band interpolation and Boltzmann transport (13 atoms, 3 bands, 479 irreducible k-points): 3 s on 4 vCPUs (AMD EPYC).", "Together these used 26 vCPU-minutes."]}}